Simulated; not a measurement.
{"formula": "Ca12Al14O33", "space_group": "I-4", "property": "an insulator's band gap by Slater's half-occupation idea, a semilocal stand-in for GW", "method": {"name": "the DFT-1/2 method, starting from the crystal as relaxed in r²SCAN", "program": "VASP 6.6.1; Quantum ESPRESSO 7.5 for the free atoms' tabulated potentials", "run_in": "PBEsol-1/2", "in_general": "Ferreira, Marques and Teles's method (2008) adds to PBEsol the change in an atom's potential on losing half an electron, cut off to give the widest gap. It is self-consistent, without spin–orbit coupling. Against Tran and Blaha's measured gaps (2017), ours average 0.3 eV too wide for 32 semiconductors (at worst 1.0), and too narrow for five wide-gap oxides (0.5), seven wide-gap halides (1.0), and copper(I) oxide and halides (0.9). Quantum ESPRESSO's atomic code gives that change in the potential, and VASP the levels. Our own scripts trim the change, add it to the PAW data, choose the shells and radii, and find the band edges.", "caveats": ["Its base functional and its rule for d shells were kept here partly because the alternatives overshot measured gaps further, and this crystal may have been among those compared.", "The real crystal has an extra oxide ion in a sixth of its cages, at random. This is an ordered model of it."]}, "values": {"band_gap_in_PBEsol-1/2_in_eV": 3.7, "excess_of_the_least_direct_gap_over_the_band_gap_in_PBEsol-1/2_in_eV": 0}, "structure": {"cell": {"a": 12.002, "c": 11.903}, "sites": [["Ca", "4e", 0, 0, 0.3213], ["Ca", "4f", 0, 0.5, 0.5144], ["Ca", "8g", 0.1113, 0.2468, 0.1227], ["Ca", "8g", 0.1352, 0.7543, 0.6232], ["Al", "2a", 0, 0, 0], ["Al", "2c", 0, 0.5, 0.25], ["Al", "8g", 0.0165, 0.7692, 0.8567], ["Al", "8g", 0.0181, 0.7304, 0.3925], ["Al", "8g", 0.1259, 0.2504, 0.6256], ["O", "2b", 0, 0, 0.5], ["O", "8g", 0.0353, 0.192, 0.7232], ["O", "8g", 0.0373, 0.308, 0.5249], ["O", "8g", 0.058, 0.5972, 0.3411], ["O", "8g", 0.0594, 0.8932, 0.9207], ["O", "8g", 0.0675, 0.3181, 0.9364], ["O", "8g", 0.0691, 0.1938, 0.3068], ["O", "8g", 0.1473, 0.7114, 0.816], ["O", "8g", 0.1534, 0.7797, 0.4273]], "relaxed_in": "r²SCAN", "starting_structure": "a calculated one from the Alexandria database"}, "notes_on_the_results": {"notes": ["Band gap in PBEsol-1/2, by VASP, on the structure that r²SCAN gave: 3.70 eV, direct, at Γ.", "In plain PBEsol, the valence top's projection on the atoms' orbitals is 94% O p. Half an electron was taken from O 2p.", "The radius was scanned on a coarser k-mesh, where plain PBEsol gives a gap of 2.00 eV. With O 2p's potential cut off at 1.45, 1.70 and 1.98 Å, the gap is 3.60, 3.67 and 3.26 eV, so 1.60 Å was taken, at the peak of a curve through those.", "With the correction, the projection is 96% O p at the valence top, and 44% Ca s, 33% O s and 12% Al s at the conduction bottom. Only 33% of the bottom projects on the atoms' orbitals, so much of it lies outside their spheres, which those shares don't show.", "Band gap in r²SCAN itself, by our DFT code in the ground state: 2.26 eV, direct, at Γ."]}, "run_times": {"this_calculation": ["VASP, PBEsol-1/2 ground state and band-edge search, with the coarser runs that choose the correction (59 atoms, 16 k-points): 24 min on 16 vCPUs (AMD EPYC)."]}}